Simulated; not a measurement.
{"formula": "Ca4IrO6", "space_group": "R-3c", "property": "core-level shift in X-ray photoemission", "of": {"line": "O 1s", "reference": "IrO₂, in space group 136"}, "method": {"name": "r²SCAN without spin–orbit coupling, with a core electron lifted to the Fermi level on one atom in a supercell of 44 atoms, and the valence electrons relaxed (ΔSCF). Our own script subtracts the reference crystal's result", "program": "VASP 6.6.1", "known_error": "Our only tests on magnets were ten lines of Fe, Co, Ni, NiO, Co₃Sn₂S₂, CuBi₂O₄ and VN (to which r²SCAN gives moments), of which divalent Cu's lay 1.5 eV below the measured one, and the others from 0.7 below to 0.4 above, while in ionic oxides without moments most lines were about 1 eV too high."}, "notes": ["The spins were started in the crystal's ferromagnetic order. The reference, IrO₂, is calculated with no moments allowed, so any shift includes what the moments themselves do.", "A positive shift is a higher binding energy than the reference's. The initial-state part is from the level's depth in the ground state, and the screening part is positive where the hole is screened less well than in the reference. Satellites, vibrations and surfaces are left out.", "The level's depth is from the crystal's own cell, and the screening part from two runs of the supercell with the same settings, with the hole and without. There the hole's atom is a species of its own, and the others may have softer PAW files.", "The reference was calculated at its measured structure.", "The remaining notes are on the crystal's structure and ground state.", "The ground state's two gaps alone don't show whether spin–orbit coupling has inverted the bands.", "Without a U, r²SCAN can turn an insulating oxide or halide with moments into a metal.", "The magnetic orders were compared without spin–orbit coupling, which is strong on Ir, and can change which is lowest.", "r²SCAN can give a metal moments that are too large, or that the real one lacks, and can choose the wrong order."], "caution": "Some of these results are doubtful; see the notes after them.", "values": {"binding_energy_from_the_fermi_level_eV": 528.71, "binding_energy_shift_eV": -1.29, "initial_state_part_eV": -1.74, "screening_part_eV": 0.45, "counted_from": "the Fermi level", "reference_counted_from": "the Fermi level"}, "structure": {"cell": {"a": 9.328, "c": 11.144}, "sites": [["Ca", "6a", 0, 0, 0.25], ["Ca", "18e", 0.3615, 0, 0.25], ["Ir", "6b", 0, 0, 0], ["O", "36f", 0.0321, 0.1918, 0.3959]], "relaxed_in": "r²SCAN", "starting_structure": "a measured one from the Crystallography Open Database"}, "ground_state": {"method": "r²SCAN", "program": "our DFT code", "energy_above_hull_meV_per_atom": 30, "magnetic_order": "ferromagnetic", "kind_of_order_is_decided_in_this_method": false}, "notes_on_the_results": {"notes": ["A magnetic oxide or halide that has no gap here may be a false metal, whose orbitals can rearrange throughout the supercell once the hole lowers the symmetry, and so make the hole too cheap. A cell of 22 atoms gives the same cost within 0.1 eV, which shows no sign of such a rearrangement. It doesn't tell whether the real crystal has a gap.", "The remaining notes are on the crystal's structure and ground state.", "The magnetic order is undecided, since the lowest states are too close to rank with confidence.", "A distortion to a lower symmetry strains the crystal by up to 1.0% and shifts atoms by up to 0.03 Å, which is averaged out in the structure that is given."]}, "run_times": {"this_property": ["VASP, r²SCAN ground state with its core levels, 2 runs: 61 s (6 atoms, 1,408 k-points) and 22 min (22 atoms, 320 k-points, spin-polarised) on 16 vCPUs.", "VASP, r²SCAN ΔSCF core-level binding energy from a ground state and a core-hole run, 3 runs: from 8.8 min (22 atoms, 96 k-points, spin-polarised) to 30 min (44 atoms, 48 k-points, spin-polarised) on 16 vCPUs (Intel Xeon), summing to 54 min.", "Together these used 20 vCPU-hours.", "Its runs, timed or not, include those on its reference."]}}